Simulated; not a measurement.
{"formula": "Tl2Pb(TeO3)2", "space_group": "R-3m", "property": "relaxed structure and formation energy", "method": {"name": "r²SCAN+rVV10", "program": "dft", "known_error": "On layered crystals in our tests, it missed measured formation enthalpies by 0.08 eV per atom and volumes by 1.9% on average. Its competing phases and elements may have used any of our builds. Put on one zero, their energies agreed within 0.13 meV per atom in nine of ten, but about one magnetic run in fifty ended in another state."}, "notes": ["A learned potential took the relaxation's first steps, and DFT finished it. No distortion of lower symmetry was looked for, except any that an order of spins or orbitals brings, so the crystal may be unstable against one.", "The values with spin–orbit coupling rest on a further run, with no atom moved. All the others leave it out. In our tests on four compounds of Pb, formation energies lay 0.12 eV per atom below measured enthalpies on average without the coupling, and 0.03 below with it.", "The hull is built from a list of measured and predicted phases of these elements, in the same method. Most of those were relaxed by a learned potential and then loosely by DFT, which in a few left the potential's cell as it was.", "Without spin–orbit coupling, which lowers free atoms of Tl, Pb, Bi and Po, the cohesive energy is too high.", "The formation energy is relative to hcp Tl, fcc Pb, trigonal Te and O₂ molecules.", "Our list of phases has no other structure of this formula, so none was compared.", "The gap in r²SCAN+rVV10 is typically 20 to 30% too narrow, by our tests.", "With spin–orbit coupling a gap in r²SCAN+rVV10 is usually too narrow, so it needn't be nearer the real one than the gap without."], "structure": {"cell": {"a": 6.166, "c": 19.761}, "sites": [["Tl", "6c", 0, 0, 0.1875], ["Pb", "3a", 0, 0, 0], ["Te", "6c", 0, 0, 0.3795], ["O", "18h", 0.1577, 0.8423, 0.58]], "relaxed_in": "r²SCAN+rVV10", "before_relaxation": {"source": "a calculated one from the Alexandria database", "space_group": "R-3m", "cell": {"a": 6.325, "c": 20.403}, "sites": [["Tl", "6c", 0, 0, 0.1842], ["Pb", "3a", 0, 0, 0], ["Te", "6c", 0, 0, 0.3777], ["O", "18h", 0.1567, 0.8433, 0.5832]]}}, "values": {"formation_energy_eV_per_atom": -1.047, "energy_above_hull_meV_per_atom": 84, "cohesive_energy_eV_per_atom": 3.77, "band_gap_eV": 2.46, "gap_is_direct": true, "least_direct_gap_eV": 2.46, "density_g_per_cm3": 7.41, "volume_Å3_per_atom": 19.71, "magnetic_order": "none", "formation_energy_with_spin_orbit_eV_per_atom": -0.975, "band_gap_with_spin_orbit_eV": 2.32, "least_direct_gap_with_spin_orbit_eV": 2.32, "dimensions_of_bonding": 2, "is_polar": false, "nearest_neighbours_Å": {"Te–O": 1.86, "Pb–O": 2.54, "Tl–O": 2.74}, "neighbours": {"Tl": "3 O at 2.74 Å [distorted TlO₃ trigonal pyramid]", "Pb": "6 O at 2.54 Å [PbO₆ octahedron, angles 80 to 100°]", "Te": "3 O at 1.86 Å [TeO₃ trigonal pyramid]", "O": "1 Te at 1.86 Å, 1 Pb at 2.54 Å and 1 Tl at 2.74 Å"}, "shortest_distances_of_other_pairs_Å": {"Tl–Tl": 3.65, "Tl–Pb": 3.7}, "lowest_mixture_of_other_formulas": [{"formula": "Tl2TeO3", "space_group": "Pban", "share_of_atoms": 0.545, "formation_energy_eV_per_atom": -1.019, "structure_is_from": "the Materials Project"}, {"formula": "PbTeO3", "space_group": "P4_1", "share_of_atoms": 0.455, "formation_energy_eV_per_atom": -1.265, "structure_is_from": "the Materials Project"}], "energy_above_that_mixture_meV_per_atom": 84}, "notes_on_the_results": {"notes": ["Through its 3 O, Tl shares a face with 1 Pb, and corners with 3 Te. Through its 6 O, Pb shares faces with 2 Tl, and corners with 6 Te. Through its 3 O, Te shares corners with 3 Tl and 3 Pb.", "The strongest bonds, judged by their lengths, form layers, and the shortest contact between those is Tl–O at 3.30 Å. The longer bonds between the layers would make it count as three-dimensional if all were about 0.1 Å shorter, so calling it layered says little about how firmly the layers hold.", "No moments survive from a start with parallel spins.", "The band gap is direct, at Γ."]}, "run_times": {"relaxation_and_ground_state": ["The learned potential PET-MAD, first guess at the structure, which DFT may not use (11 atoms): 11 s on 4 vCPUs (AMD EPYC).", "r²SCAN+rVV10 single point, 2 runs (11 atoms): 5 s (36 k-points) and 7 s (50 k-points, spin-polarised) on 4 vCPUs (AMD EPYC).", "r²SCAN+rVV10 relaxation (11 atoms, 50 k-points, 8 steps): 14 s on 4 vCPUs (AMD EPYC).", "r²SCAN+rVV10 relaxation (11 atoms, 196 k-points, 2 steps): 4 s on 16 vCPUs (AMD EPYC).", "r²SCAN+rVV10 single point with band energies, 3 runs (11 atoms, 50 k-points): from 6 s (bands at 9 k-points) to 10 s (bands at 48 k-points) on 4 vCPUs (AMD EPYC), summing to 22 s.", "r²SCAN+rVV10+SOC single point with band energies, 2 runs (11 atoms, 36 k-points): 5 s (bands at 9 k-points) and 5 s (with a search for the band edges over many further k-points) on 16 vCPUs (AMD EPYC).", "Together these used 7.7 vCPU-minutes."]}}